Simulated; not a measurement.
{"step": "Si–O + HF → Si–F + H–O", "site": "one of the stack's own Si–O bonds", "place": "1.3 Å into the amorphous SiO₂ from interface 1, the Ga face, (0001), of GaN under SiO₂", "stack": "SiO₂ on the polar faces of GaN", "series": ["the reactions of one bond (at Si185–O153, one of the stack's own Si–O bonds) in a stack of SiO₂ on the polar faces of GaN, by the reagent", "the step X–Y + HF → X–F + H–Y (X and Y are the bond's own atoms), at the bonds of one interface in a stack of SiO₂ on the polar faces of GaN, at interface 1, the Ga face, (0001), of GaN under SiO₂"], "model": "The clean cell has 266 atoms and is 11.5 × 11.5 Å in the plane. It repeats 12 Å of GaN and 13 Å of amorphous SiO₂, with no vacuum. In the plane the GaN has r²SCAN's lattice constant (a = 3.184 Å). The film is one small, fully bonded network of about 2.3 g/cm³, which stands in for the glass. Interface 1 has 12 Ga–O bonds to the film. Interface 2 has seven N–Si and four N–Ga bonds to the film, with four Ga atoms in the film beside it. Both faces' bonding was chosen by counting electrons, to fill every bond and to offset the crystal's polarisation. The cell has one threefold Ga atom and three threefold O atoms. The cell is one of 48 networks that were annealed by switching bonds under a model of springs, with six H atoms on chosen sorts of site. The learned potential PET-MAD relaxed the lowest, and r²SCAN chose among eight for a low energy, a clean gap, a small field in the channel and a usual density. The cell was aged until 47 anneals and pushes with PET-MAD proposed nothing that r²SCAN put 0.01 eV lower. r²SCAN then relaxed its atoms and its period. A real interface has many local structures, and this is only one.", "method": "Plane-wave PAW DFT in our DFT code, with waves that fade out about a cutoff of 510 eV and end at 561, the one k-point (¼, ¼, ¼) and 0.01 eV of Gaussian smearing. A model of springs sketched routes for this step, with its possible partners and the sides from which they meet. PET-MAD and another learned potential followed those, and proposed 2 routes. The meta-GGA r²SCAN took a single point at each one's top, and relaxed the ends of each, with all atoms free in a fixed lattice. It ran a climbing-image nudged elastic band of five inner images on 1 of them. The screened hybrid HSE06 then relaxed that route's ends and band again. The values in the double range-separated hybrid HISS are single points on HSE06's structures. The values in r²SCAN+rVV10 and the GGA RPBE are single points on r²SCAN's structures. The periodic images of each stage's fitted dipole are removed by this study's own model of layered dielectrics. Every functional's start, top and end were solved with a search for lower electronic states. This is one step at one site of one model, and another mechanism can be lower. The energies have no vibrations, tunnelling or temperature.", "known_errors": "Against 10 measured activation energies of H₂'s reaction with dangling bonds and of the H's loss, with zero-point terms, HSE06 was 0.35 eV off on average (16% of their size). That missed our marks, but beat predicting no change between like cases. The others' mean misses were: HISS 0.36 eV (17%), r²SCAN 0.39 eV (18%). At the Si and Ge of a channel, its barriers counted from H₂ in the gas were on average 0.33 eV too low (21%), and its energies to free an H atom 0.48 eV too high (18%). Some of the measured barriers count from H₂ dissolved in the oxide, which could move that first error by 0.1 eV (6%) either way. Those are all in Si, SiGe, SiC or SiO₂, and no other material's, passivant's or step's energy was checked. In 162 cases drawn at random, a wider search from another seed found a top over 0.1 eV lower in r²SCAN for 11, by up to 1.05 eV (65% of its barrier). In 124 cases, VASP's r²SCAN barrier on the same structures differed by 0.01 eV on average (0.9%).", "notes": ["The two paths differ in whether Ga137–F267 and Ga137–O151 change, so some of the functionals' spread may come from that."], "conventions": "The reaction energy is the end's less the start's. Each is this route's own local minimum, with the reactants or the products side by side, and their lowest form can lie well under it. Atoms keep their numbers in the clean stack, but for added ones and the site's own H, which follow those, and z runs across the layers. Each near atom is given in one periodic image, so a bond may cross the cell's edge. An IAO charge is an atom's charge in our DFT code's intrinsic atomic orbitals.", "bonds_in_HSE06": {"broken": ["Ga150–O153", "O153–Si185", "F267–H268"], "formed": ["Ga137–O151", "Ga150–F267", "O153–H268", "Si185–F267"]}, "barrier_eV": {"HSE06": 1.93, "HISS": 1.95, "r²SCAN": 1.97, "r²SCAN+rVV10": 1.98, "RPBE": 2.0}, "reverse_barrier_eV": {"HSE06": 2.22, "HISS": 2.38, "r²SCAN": 2.28, "r²SCAN+rVV10": 2.28, "RPBE": 2.19}, "reaction_energy_eV": {"HSE06": -0.29, "HISS": -0.43, "r²SCAN": -0.31, "r²SCAN+rVV10": -0.3, "RPBE": -0.18}, "eV over the neutral site alone and HF in the gas": {"start": {"HSE06": -0.53, "HISS": -0.58, "r²SCAN": -0.77, "r²SCAN+rVV10": -0.95, "RPBE": -0.2}, "top": {"HSE06": 1.4, "HISS": 1.37, "r²SCAN": 1.2, "r²SCAN+rVV10": 1.04, "RPBE": 1.8}, "end": {"HSE06": -0.82, "HISS": -1.01, "r²SCAN": -1.08, "r²SCAN+rVV10": -1.25, "RPBE": -0.39}}, "agreement_of_the_functionals": {"spread_of_the_barrier": "0.07 eV, or 4% of HSE06's barrier", "all_give_the_reaction_energy_one_sign": true}, "paths": {"HSE06": {"distance_along_it_angstrom": [0.0, 2.99, 4.92, 6.54, 9.06, 11.51, 13.6], "uncorrected_energy_eV": [0.0, 0.52, 0.45, 0.38, 1.93, 0.53, -0.29], "lengths_angstrom": {"Ga137–O151": [2.38, 2.14, 2.1, 2.08, 2.11, 2.13, 2.08], "Ga150–O153": [2.01, 2.02, 2.0, 1.94, 2.15, 3.78, 3.71], "Ga150–F267": [4.81, 5.53, 4.99, 4.42, 3.86, 3.06, 2.04], "O153–Si185": [1.66, 1.67, 1.66, 1.66, 1.84, 2.69, 2.77], "O153–H268": [3.88, 4.07, 2.66, 1.9, 1.13, 0.96, 0.96], "Si185–F267": [4.12, 3.85, 3.5, 3.4, 1.9, 1.61, 1.69], "F267–H268": [1.0, 0.94, 0.93, 0.93, 1.21, 1.97, 3.33]}}, "r²SCAN": {"distance_along_it_angstrom": [0.0, 2.23, 4.17, 4.94, 7.16, 9.48, 11.76], "uncorrected_energy_eV": [0.0, 0.52, 0.56, 0.51, 1.97, 0.7, -0.31], "lengths_angstrom": {"Ga137–F267": [2.2, 3.82, 4.07, 3.79, 5.27, 5.21, 5.28], "Ga150–O153": [2.02, 2.0, 2.06, 1.98, 2.15, 3.7, 3.72], "Ga150–F267": [4.81, 4.87, 4.93, 4.52, 3.88, 3.18, 2.04], "O153–Si185": [1.67, 1.67, 1.68, 1.67, 1.84, 2.61, 2.77], "O153–H268": [3.9, 3.76, 2.28, 1.9, 1.13, 0.96, 0.96], "Si185–F267": [4.14, 3.51, 3.48, 3.33, 1.9, 1.62, 1.69], "F267–H268": [1.03, 0.94, 0.93, 0.94, 1.23, 1.94, 3.33]}}}, "hydrogen's_vibrations_in_r²SCAN": {"moving_atoms_with_all_others_held": ["H268"], "harmonic_modes_per_cm": {"start": [964, 1242, 2058], "top": [529, 1134, 1867], "end": [293, 790, 3708]}, "note": "The top's unstable mode needs atoms that are held here, so it isn't among these, and the top's zero-point term keeps a mode too many.", "zero_point_energy_to_add_eV": {"barrier": {"H": -0.045, "D": -0.032}, "reverse_barrier": {"H": -0.078, "D": -0.055}, "reaction_energy": {"H": 0.033, "D": 0.023}}}, "rates": {"about": "Estimates as (kT/h) exp(−barrier/kT), with any zero-point term above, and with no entropy or tunnelling. They are for atoms that already lie as at that end, so the supply of a reactant isn't in them. A barrier under 0.15 eV has none, nor has a path with no top between its ends, or an end that is held or that lies over a dip. The isotope ratio is from the harmonic partition functions of the modes above. An error of 0.1 eV is a factor of 18 at 125 °C, and of 6 at 400 °C.", "forward at 125 °C": {"log10_per_second": {"HSE06": -10.9, "HISS": -11.2, "r²SCAN": -11.4, "r²SCAN+rVV10": -11.6, "RPBE": -11.8}, "spread_in_decades": 0.9, "rate_over_that_with_D_for_every_moving_H": 1.3}, "forward at 400 °C": {"log10_per_second": {"HSE06": -1.0, "HISS": -1.1, "r²SCAN": -1.3, "r²SCAN+rVV10": -1.3, "RPBE": -1.5}, "spread_in_decades": 0.5, "rate_over_that_with_D_for_every_moving_H": 1.1}, "reverse at 125 °C": {"log10_per_second": {"HSE06": -14.2, "HISS": -16.2, "r²SCAN": -15.0, "r²SCAN+rVV10": -15.0, "RPBE": -13.8}, "spread_in_decades": 2.4, "rate_over_that_with_D_for_every_moving_H": 2.2}, "reverse at 400 °C": {"log10_per_second": {"HSE06": -2.9, "HISS": -4.1, "r²SCAN": -3.3, "r²SCAN+rVV10": -3.3, "RPBE": -2.7}, "spread_in_decades": 1.4, "rate_over_that_with_D_for_every_moving_H": 1.6}}, "electrons_in_HSE06": {"gap of GaN, eV": 3.21, "start": {"iao_charges": {"F267": -0.43, "H268": 0.45, "O153": -0.81, "Si185": 1.78}}, "top": {"iao_charges": {"F267": -0.53, "H268": 0.42, "O153": -0.75, "Si185": 1.79}}, "end": {"iao_charges": {"F267": -0.46, "H268": 0.39, "O153": -0.81, "Si185": 1.86}}}, "ends_in_HSE06": {"start": [{"atom": "F267", "bonds_angstrom": {"H268": 1.003}}, {"atom": "H268", "bonds_angstrom": {"F267": 1.003}}, {"atom": "O153", "bonds_angstrom": {"Si185": 1.665, "Ga150": 2.01, "Ga136": 2.138}, "bond_angles_degrees": [87.8, 108.6, 121.7]}, {"atom": "Si185", "bonds_angstrom": {"O238": 1.605, "O228": 1.62, "O243": 1.627, "O153": 1.665}, "bond_angles_degrees": [105.9, 106.8, 109.0, 109.6, 112.4, 112.9]}], "end": [{"atom": "F267", "bonds_angstrom": {"Si185": 1.689, "Ga150": 2.044}, "bond_angles_degrees": [121.2]}, {"atom": "H268", "bonds_angstrom": {"O153": 0.957}}, {"atom": "O153", "bonds_angstrom": {"H268": 0.957, "Ga136": 1.79}, "bond_angles_degrees": [118.8]}, {"atom": "Si185", "bonds_angstrom": {"O238": 1.583, "O228": 1.604, "O243": 1.608, "F267": 1.689}, "bond_angles_degrees": [94.7, 105.2, 112.2, 113.3, 114.5, 115.1]}]}, "near_atoms_in_HSE06_angstrom": {"start": {"H268": [2.57, 2.13, 0.32], "O153": [-0.72, 0.4, -0.81], "F267": [2.21, 1.54, -0.41], "Si185": [-1.83, 1.02, 0.27], "O154": [1.81, -1.62, -0.35], "O243": [-2.72, -0.24, 0.78], "Ga142": [1.32, -1.38, -2.08], "O228": [-1.05, 1.78, 1.47], "Ga136": [0.23, 1.63, -2.28], "Ga150": [-1.72, -0.49, -2.31], "O238": [-2.7, 2.1, -0.54], "N121": [1.66, 0.43, -2.8], "N135": [-0.47, -1.92, -2.73], "N129": [-1.46, 1.26, -3.09], "O226": [0.82, 3.59, 1.76], "Si189": [-0.76, 3.29, 1.98], "Si204": [-4.14, -1.0, 0.43], "Ga145": [-2.77, 2.48, -2.32], "Ga137": [3.42, 1.1, -2.25], "N122": [0.69, 3.49, -2.76], "O266": [3.29, 2.95, 1.27], "H156": [2.51, 4.17, -0.66], "O242": [-1.5, 4.36, 1.03], "Si198": [2.33, 4.12, 1.97], "O151": [4.85, 2.24, -0.73], "Si191": [4.86, 2.55, 0.85]}, "top, those over 0.1 Å from the start": {"H268": [0.0, 0.0, 0.0], "O153": [-0.51, 0.5, -0.87], "F267": [-0.28, -0.06, 1.18], "Si185": [-1.7, 0.96, 0.45], "O154": [1.72, -1.56, -0.33], "O228": [-1.34, 1.98, 1.64], "Ga136": [0.29, 1.69, -2.35], "O238": [-2.55, 1.95, -0.56], "N121": [1.77, 0.5, -2.74], "Si189": [-0.85, 3.44, 2.05], "Ga137": [3.58, 1.14, -2.26], "O266": [3.27, 3.03, 1.35], "H156": [2.53, 4.02, -0.67], "O242": [-1.53, 4.53, 1.09], "O151": [4.67, 2.16, -0.76], "Si191": [4.72, 2.53, 0.85]}, "end, those over 0.1 Å from the start": {"H268": [0.93, 2.36, 0.02], "O153": [0.19, 2.06, -0.51], "F267": [-1.21, -0.14, -0.45], "Si185": [-2.12, 0.92, 0.5], "O154": [1.59, -1.7, -0.33], "O243": [-3.1, -0.22, 1.07], "O228": [-1.3, 1.66, 1.66], "Ga136": [0.44, 1.85, -2.28], "O238": [-2.82, 1.89, -0.54], "N121": [1.8, 0.5, -2.73], "N129": [-1.3, 1.25, -2.94], "O226": [0.73, 3.45, 1.83], "Si189": [-0.86, 3.2, 2.03], "Si204": [-4.34, -1.11, 0.48], "Ga145": [-2.67, 2.48, -2.26], "Ga137": [3.6, 1.15, -2.27], "N122": [0.81, 3.64, -2.94], "H156": [2.57, 4.04, -0.72], "O242": [-1.55, 4.27, 1.04], "Si198": [2.24, 4.04, 1.99], "O151": [4.68, 2.12, -0.78], "Si191": [4.7, 2.46, 0.83]}}, "run_times": ["r²SCAN relaxation in our DFT code (266 atoms): 59 s on 16 vCPUs (AMD EPYC).", "r²SCAN single point with a search for lower states in our DFT code, 4 runs (266 to 268 atoms): 150 to 203 s each on 16 vCPUs (AMD EPYC, AMD EPYC 9R45).", "sketches of the reaction's routes from a model of springs: 5 s on 2 vCPUs (AMD EPYC).", "searches for saddles and their ends with a learned potential, and not DFT (268 atoms): 90 s on one shared H100.", "r²SCAN single point in our DFT code, 2 runs (268 atoms): 78 to 88 s each on 16 vCPUs (Intel Xeon).", "r²SCAN relaxation of a reaction's end in our DFT code, 4 runs (268 atoms): 111 to 255 s each on 16 vCPUs (AMD EPYC, AMD EPYC 9755, Intel Xeon).", "search of the reaction's routes with the learned potential PET-MAD (268 atoms): 1,027 s on 16 vCPUs (AMD EPYC).", "r²SCAN elastic band in our DFT code (268 atoms): 1,148 s on 16 vCPUs (Intel Xeon).", "HSE06 relaxation in our DFT code (266 atoms): 371 s on 16 vCPUs (AMD EPYC).", "HSE06 single point with a search for lower states in our DFT code (266 atoms): 41 s on one H200.", "HSE06 relaxation of a reaction's end in our DFT code, 2 runs (268 atoms): 411 to 661 s each on 16 vCPUs (Intel Xeon).", "HSE06 elastic band in our DFT code (268 atoms): 134 s on one H100.", "HSE06 single point with a search for lower states in our DFT code, 3 runs (268 atoms): 40 to 41 s each on one H100.", "HISS single point with a search for lower states in our DFT code, 3 runs (268 atoms): 55 to 58 s each on one H100.", "HISS single point with a search for lower states in our DFT code (266 atoms): 93 s on one H200.", "RPBE single point with a search for lower states in our DFT code, 4 runs (266 to 268 atoms): 111 to 224 s each on 16 vCPUs (AMD EPYC, Intel Xeon).", "r²SCAN+rVV10 single point with a search for lower states in our DFT code, 4 runs (266 to 268 atoms): 204 to 1,278 s each on 16 vCPUs (AMD EPYC, Intel Xeon, Intel Xeon Platinum 8488C).", "r²SCAN displacements of hydrogen in our DFT code, 3 runs (268 atoms): 326 to 343 s each on 16 vCPUs (Intel Xeon)."]}